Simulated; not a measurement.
{"series": "Wet etching by water, with 3 further water molecules: Si–H on cages cut from silicon", "what_changes": "the site", "about": "These values are gathered from the members' own records, and the series may have further members that aren't given here. A pair of members is compared in the methods that have both. The methods disagree on it if two put it in opposite orders, each by more than any stated margin, and it's otherwise too close to tell if one is within that margin. Signs are counted likewise. A percentage is null where the mean size is within the margin. Agreement between methods doesn't show that they're right.", "quantities": [{"quantity": "the free-energy barrier at 25 °C, in kJ/mol, as the largest rise from the separate reactants, their complex or an intermediate", "methods_and_checks": ["Each cluster is a free molecule, whose name gives the bond that breaks after a dash, or as atoms 1 and 2 of its SMILES, and one step's rate isn't a film's etch rate. The functionals' values are def2-TZVPD single points by PySCF 2.15.1, in SMD water unless another continuum is named, on B3LYP-D4's structures, which a learned potential proposed, and with B3LYP-D4's vibrations. Any CCSD(T) is Psi4 1.11's DLPNO, with MP2's correction to the basis limit and ωB97M-V's solvation. The separate reactants are the cluster alone, and the etchant with its waters, each at 1 mol/L but for water, which is pure. Every method's barrier is along the path whose top is the lowest found by ωB97M-V, though it may start from a minimum beside that path, and every method's highest free energy is on that same path, which needn't be the lowest by the other methods. These calculations missed their check against measurements. ωB97M-V's barriers are 13 kJ/mol (17%) off on average for molecules in water, and order 49 of 53 clearly different pairs rightly, but its differences are about as far off as the measured ones are large. Against films' etch rates it's 27 kJ/mol (30%) off for Si, Ge and their compounds, and 44 (54%) too low for metals' oxides. It orders only 24 of 35 clear pairs of films rightly, and wrongly makes nitride faster than silica in dilute HF, and Ge slower than Si in H₂O₂."], "members": [{"member": "Si–H at a corner of a ten-atom cage cut from silicon and capped with H, as on a (111) face", "note": "Associative.", "ωB97M-V": 148.5, "PBE0-D3(BJ)": 135.1, "r²SCAN-D4": 125.1, "LC-ωPBE-D3(BJ)": 152.5, "ωB97M-V in C-PCM": 157.9}, {"member": "SiH–H on an edge of a ten-atom cage cut from silicon and capped with H, as on a (100) face", "note": "Direct.", "ωB97M-V": 134.1, "PBE0-D3(BJ)": 119.8, "r²SCAN-D4": 110.3, "LC-ωPBE-D3(BJ)": 134.2, "ωB97M-V in C-PCM": 144.4}, {"member": "Si(OH)–H on an edge of a ten-atom cage cut from silicon and capped with H, as on a (100) face", "note": "Associative.", "ωB97M-V": 106.6, "PBE0-D3(BJ)": 93.6, "r²SCAN-D4": 84.6, "LC-ωPBE-D3(BJ)": 104.5, "ωB97M-V in C-PCM": 121.3}, {"member": "Si–H on the dimer of a nine-atom cage cut from Si(100) and capped with H", "note": "Associative.", "ωB97M-V": 138.6, "PBE0-D3(BJ)": 124.2, "r²SCAN-D4": 114.9, "LC-ωPBE-D3(BJ)": 140.4, "ωB97M-V in C-PCM": 149.7}], "agreement": {"margin": 4.0, "all methods": {"on_each_member's_sign": {"agree": 4, "disagree": 0}, "on_each_pair's_order": {"agree": 6, "disagree": 0}}, "PBE0-D3(BJ) against ωB97M-V": {"on_each_member's_sign": {"agree": 4, "disagree": 0}, "on_each_pair's_order": {"agree": 6, "disagree": 0}, "mean_difference": -13.8, "mean_absolute_difference_as_percent_of_the_mean_size": 10.4, "mean_absolute_difference_in_changes_between_members_as_percent_of_their_mean_size": 3.9}, "r²SCAN-D4 against ωB97M-V": {"on_each_member's_sign": {"agree": 4, "disagree": 0}, "on_each_pair's_order": {"agree": 6, "disagree": 0}, "mean_difference": -23.2, "mean_absolute_difference_as_percent_of_the_mean_size": 17.6, "mean_absolute_difference_in_changes_between_members_as_percent_of_their_mean_size": 4.4}, "LC-ωPBE-D3(BJ) against ωB97M-V": {"on_each_member's_sign": {"agree": 4, "disagree": 0}, "on_each_pair's_order": {"agree": 6, "disagree": 0}, "mean_difference": 0.95, "mean_absolute_difference_as_percent_of_the_mean_size": 1.5, "mean_absolute_difference_in_changes_between_members_as_percent_of_their_mean_size": 15.4}, "ωB97M-V in C-PCM against ωB97M-V": {"on_each_member's_sign": {"agree": 4, "disagree": 0}, "on_each_pair's_order": {"agree": 6, "disagree": 0}, "mean_difference": 11.4, "mean_absolute_difference_as_percent_of_the_mean_size": 8.6, "mean_absolute_difference_in_changes_between_members_as_percent_of_their_mean_size": 12.8}}}, {"quantity": "the path's highest free energy above the separate reactants at 25 °C, in kJ/mol", "methods_and_checks": ["Each cluster is a free molecule, whose name gives the bond that breaks after a dash, or as atoms 1 and 2 of its SMILES, and one step's rate isn't a film's etch rate. The functionals' values are def2-TZVPD single points by PySCF 2.15.1, in SMD water unless another continuum is named, on B3LYP-D4's structures, which a learned potential proposed, and with B3LYP-D4's vibrations. Any CCSD(T) is Psi4 1.11's DLPNO, with MP2's correction to the basis limit and ωB97M-V's solvation. The separate reactants are the cluster alone, and the etchant with its waters, each at 1 mol/L but for water, which is pure. Every method's barrier is along the path whose top is the lowest found by ωB97M-V, though it may start from a minimum beside that path, and every method's highest free energy is on that same path, which needn't be the lowest by the other methods. These calculations missed their check against measurements. ωB97M-V's barriers are 13 kJ/mol (17%) off on average for molecules in water, and order 49 of 53 clearly different pairs rightly, but its differences are about as far off as the measured ones are large. Against films' etch rates it's 27 kJ/mol (30%) off for Si, Ge and their compounds, and 44 (54%) too low for metals' oxides. It orders only 24 of 35 clear pairs of films rightly, and wrongly makes nitride faster than silica in dilute HF, and Ge slower than Si in H₂O₂."], "members": [{"member": "Si–H at a corner of a ten-atom cage cut from silicon and capped with H, as on a (111) face", "ωB97M-V": 148.5, "PBE0-D3(BJ)": 135.1, "r²SCAN-D4": 125.1, "LC-ωPBE-D3(BJ)": 152.5, "ωB97M-V in C-PCM": 157.9}, {"member": "SiH–H on an edge of a ten-atom cage cut from silicon and capped with H, as on a (100) face", "ωB97M-V": 134.1, "PBE0-D3(BJ)": 119.8, "r²SCAN-D4": 110.3, "LC-ωPBE-D3(BJ)": 134.2, "ωB97M-V in C-PCM": 144.4}, {"member": "Si(OH)–H on an edge of a ten-atom cage cut from silicon and capped with H, as on a (100) face", "ωB97M-V": 106.6, "PBE0-D3(BJ)": 93.6, "r²SCAN-D4": 84.6, "LC-ωPBE-D3(BJ)": 104.5, "ωB97M-V in C-PCM": 121.3}, {"member": "Si–H on the dimer of a nine-atom cage cut from Si(100) and capped with H", "ωB97M-V": 138.6, "PBE0-D3(BJ)": 124.2, "r²SCAN-D4": 114.9, "LC-ωPBE-D3(BJ)": 140.4, "ωB97M-V in C-PCM": 149.7}], "agreement": {"margin": 4.0, "all methods": {"on_each_member's_sign": {"agree": 4, "disagree": 0}, "on_each_pair's_order": {"agree": 6, "disagree": 0}}, "PBE0-D3(BJ) against ωB97M-V": {"on_each_member's_sign": {"agree": 4, "disagree": 0}, "on_each_pair's_order": {"agree": 6, "disagree": 0}, "mean_difference": -13.8, "mean_absolute_difference_as_percent_of_the_mean_size": 10.4, "mean_absolute_difference_in_changes_between_members_as_percent_of_their_mean_size": 3.9}, "r²SCAN-D4 against ωB97M-V": {"on_each_member's_sign": {"agree": 4, "disagree": 0}, "on_each_pair's_order": {"agree": 6, "disagree": 0}, "mean_difference": -23.2, "mean_absolute_difference_as_percent_of_the_mean_size": 17.6, "mean_absolute_difference_in_changes_between_members_as_percent_of_their_mean_size": 4.4}, "LC-ωPBE-D3(BJ) against ωB97M-V": {"on_each_member's_sign": {"agree": 4, "disagree": 0}, "on_each_pair's_order": {"agree": 6, "disagree": 0}, "mean_difference": 0.95, "mean_absolute_difference_as_percent_of_the_mean_size": 1.5, "mean_absolute_difference_in_changes_between_members_as_percent_of_their_mean_size": 15.4}, "ωB97M-V in C-PCM against ωB97M-V": {"on_each_member's_sign": {"agree": 4, "disagree": 0}, "on_each_pair's_order": {"agree": 6, "disagree": 0}, "mean_difference": 11.4, "mean_absolute_difference_as_percent_of_the_mean_size": 8.6, "mean_absolute_difference_in_changes_between_members_as_percent_of_their_mean_size": 12.8}}}, {"quantity": "the free energy of the whole reaction with the neutral reagent, between separate molecules with no explicit water at 25 °C, in kJ/mol", "methods_and_checks": ["Each cluster is a free molecule, whose name gives the bond that breaks after a dash, or as atoms 1 and 2 of its SMILES, and one step's rate isn't a film's etch rate. The functionals' values are def2-TZVPD single points by PySCF 2.15.1, in SMD water unless another continuum is named, on B3LYP-D4's structures, which a learned potential proposed, and with B3LYP-D4's vibrations. Any CCSD(T) is Psi4 1.11's DLPNO, with MP2's correction to the basis limit and ωB97M-V's solvation. The separate reactants are the cluster alone, and the etchant with its waters, each at 1 mol/L but for water, which is pure.", "Against eight measured equilibria, ωB97M-V's net reactions are 28 kJ/mol (109%) too favourable for the four in which HF replaces a borate's OH, and 6 (47%) off on average for the rest."], "members": [{"member": "Si–H at a corner of a ten-atom cage cut from silicon and capped with H, as on a (111) face", "ωB97M-V": -37.4, "PBE0-D3(BJ)": -30.8, "r²SCAN-D4": -42.5, "LC-ωPBE-D3(BJ)": -33.0, "CCSD(T)": -34.0, "ωB97M-V in C-PCM": -44.7}, {"member": "SiH–H on an edge of a ten-atom cage cut from silicon and capped with H, as on a (100) face", "ωB97M-V": -44.1, "PBE0-D3(BJ)": -36.7, "r²SCAN-D4": -48.2, "LC-ωPBE-D3(BJ)": -39.9, "CCSD(T)": -41.1, "ωB97M-V in C-PCM": -51.5}, {"member": "Si(OH)–H on an edge of a ten-atom cage cut from silicon and capped with H, as on a (100) face", "ωB97M-V": -74.9, "PBE0-D3(BJ)": -66.6, "r²SCAN-D4": -79.0, "LC-ωPBE-D3(BJ)": -70.9, "CCSD(T)": -71.5, "ωB97M-V in C-PCM": -82.5}, {"member": "Si–H on the dimer of a nine-atom cage cut from Si(100) and capped with H", "ωB97M-V": -37.0, "PBE0-D3(BJ)": -30.8, "r²SCAN-D4": -42.4, "LC-ωPBE-D3(BJ)": -33.1, "CCSD(T)": -34.0, "ωB97M-V in C-PCM": -44.4}], "agreement": {"margin": 4.0, "all methods": {"on_each_member's_sign": {"agree": 4, "disagree": 0}, "on_each_pair's_order": {"agree": 5, "disagree": 0, "too_close_to_tell": 1}}, "PBE0-D3(BJ) against ωB97M-V": {"on_each_member's_sign": {"agree": 4, "disagree": 0}, "on_each_pair's_order": {"agree": 5, "disagree": 0, "too_close_to_tell": 1}, "mean_difference": 7.13, "mean_absolute_difference_as_percent_of_the_mean_size": 14.7, "mean_absolute_difference_in_changes_between_members_as_percent_of_their_mean_size": 5.9}, "r²SCAN-D4 against ωB97M-V": {"on_each_member's_sign": {"agree": 4, "disagree": 0}, "on_each_pair's_order": {"agree": 5, "disagree": 0, "too_close_to_tell": 1}, "mean_difference": -4.67, "mean_absolute_difference_as_percent_of_the_mean_size": 9.7, "mean_absolute_difference_in_changes_between_members_as_percent_of_their_mean_size": 4.1}, "LC-ωPBE-D3(BJ) against ωB97M-V": {"on_each_member's_sign": {"agree": 4, "disagree": 0}, "on_each_pair's_order": {"agree": 5, "disagree": 0, "too_close_to_tell": 1}, "mean_difference": 4.12, "mean_absolute_difference_as_percent_of_the_mean_size": 8.5, "mean_absolute_difference_in_changes_between_members_as_percent_of_their_mean_size": 1.4}, "CCSD(T) against ωB97M-V": {"on_each_member's_sign": {"agree": 4, "disagree": 0}, "on_each_pair's_order": {"agree": 5, "disagree": 0, "too_close_to_tell": 1}, "mean_difference": 3.2, "mean_absolute_difference_as_percent_of_the_mean_size": 6.6, "mean_absolute_difference_in_changes_between_members_as_percent_of_their_mean_size": 1.3}, "ωB97M-V in C-PCM against ωB97M-V": {"on_each_member's_sign": {"agree": 4, "disagree": 0}, "on_each_pair's_order": {"agree": 5, "disagree": 0, "too_close_to_tell": 1}, "mean_difference": -7.42, "mean_absolute_difference_as_percent_of_the_mean_size": 15.4, "mean_absolute_difference_in_changes_between_members_as_percent_of_their_mean_size": 0.7}}}]}